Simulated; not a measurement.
{"formula": "ZrSiO4", "space_group": "I4_1/a", "property": "point defect", "of": {"defect": "Cl on O's site"}, "method": {"name": "HSE06 supercell at one k-point, with the atoms held where r²SCAN left them after a search in PBEsol, and corrected for its size", "program": "VASP 6.6.1, with our DFT code for the band gap and the permittivities, and pydefect 0.10.1 for the correction", "known_error": "Twenty donors' levels were 0.13 eV from measured ones on average, but the eight deeper than 0.1 eV were 0.3 off and the worst 1.2."}, "notes": ["Charges from +1 to −1 were calculated, in a supercell of 96 atoms whose images lie 9.5 Å apart. There, at one mean-value k-point, away from Γ, VASP relaxed seven defect structures with PBEsol, and then, with r²SCAN, the best at each charge that the defect held. A relaxation stops, often at its first step in the second functional, once it is predicted to gain under 4 meV more in the first or 8 meV in the second, and that gain is counted. One that runs out of steps may have up to 50 meV left. The size correction (after Kumagai and Oba) uses a static permittivity of 13.6 to 15.6 by axis.", "Only the nearest neighbours are listed, so longer bonds may be left out.", "The remaining notes are on the crystal's structure and ground state.", "The measured crystal that matches it was made under high pressure, and may be only metastable at normal pressure.", "A real form can lie above another if it is made at high pressure or temperature. DFT can also misrank two forms, as r²SCAN puts rutile above anatase, and hcp Co above bcc.", "The gap in r²SCAN is typically 20 to 30% too narrow, by our tests."], "caution": "Some of these results are doubtful; see the notes after them.", "values": {"host_band_gap_eV": 5.98, "stable_charges": [1, 0], "further_charges_may_be_stable": true, "transition_levels": [{"charges": "+1/0", "above_valence_band_eV": 5.33, "below_conduction_band_eV": 0.65}]}, "structure": {"origin_choice": 2, "cell": {"a": 4.739, "c": 10.534}, "sites": [["Zr", "4a", 0, 0.25, 0.125], ["Si", "4b", 0, 0.25, 0.625], ["O", "16f", 0.1569, 0.0087, 0.2977]], "relaxed_in": "r²SCAN", "starting_structure": "a measured one from the Crystallography Open Database"}, "ground_state": {"method": "r²SCAN", "program": "our DFT code", "energy_above_hull_meV_per_atom": 69, "magnetic_order": "none"}, "notes_on_the_results": {"notes": ["VASP then ran HSE06 on three of the defect's structures and on the perfect cell, with the atoms held. Those are the states that were stable in r²SCAN or might become so, and the hybrid hasn't tested any other charge. The valence-band top is the perfect cell's highest level, moved by r²SCAN's step from its k-point to the true top, and the gap of 6.0 eV is HSE06's by our DFT code.", "As the Fermi level rises through the gap, the defect's charge goes from +1 to 0. (+1/0) lies 5.33 eV above the valence-band top and 0.65 eV below the conduction-band bottom. No negative state was found to be stable in the gap (but no starting structure put a second electron into the first one's distortion).", "Counting from the valence-band top, the study from r²SCAN's energies, in the same gap, has (+1/0) at 4.96 eV. That study's energy at a charge of 0 isn't plain r²SCAN's, whose self-interaction tends to spread a carrier. The trapped electron's energy is taken from its orbital, as calculated in the same structure without that carrier.", "At a charge of +1, it has 2 Si at 2.26 to 2.75 Å, 2 Zr at 2.43 to 2.51 Å and 6 O at 2.60 to 2.75 Å, where O had 2 Si at 1.65 to 2.73 Å, 2 Zr at 2.15 to 2.27 Å and 6 O at 2.57 to 2.79 Å, and one Si atom has moved 0.8 Å away from the defect's site. At a charge of 0, with one unpaired electron and 89% of the atoms' spin on one Zr, it has 1 Si at 2.22 Å, 2 Zr at 2.44 to 2.50 Å and 4 O at 2.59 to 2.71 Å, where O had 1 Si at 1.65 Å, 2 Zr at 2.15 to 2.27 Å and 4 O at 2.57 to 2.60 Å, and one Si atom has moved 0.8 Å away from the defect's site.", "With self-interaction taken out, the study in r²SCAN traps an electron 1.02 eV from the conduction-band bottom, at a charge of 0. Methods can differ by half an eV or more on such a carrier, even on one structure.", "At a charge of −1 the extra electrons spread widely from each of the search's usual starting structures that settled in PBEsol, whose conduction band lies too low. So three distorted starting structures were relaxed again at a k-point where that band lies 0.08 eV higher. None gave a settled structure with those electrons localised in the gap. A DX centre isn't ruled out.", "HSE06 often makes so wide a gap too narrow, by a few tenths of an eV or, in the widest, by over 2 eV, so levels may lie further from one edge or both than is given, and one just inside the true gap may be missed.", "The remaining notes are on the crystal's structure and ground state.", "The crystal lies 69 meV per atom above another structure of this formula, a measured one (COD 9005518) in space group I4_1/amd."]}, "run_times": {"this_property": ["Our DFT code, r²SCAN single point (12 atoms, 75 k-points): 5 s on 4 vCPUs (AMD EPYC).", "Our DFT code, HSE06 single point with band energies (12 atoms, 4×4×4 k-mesh, bands at 2 k-points): 21 s on 16 vCPUs (AMD EPYC).", "Our DFT code, r²SCAN single point with band energies (12 atoms, 147 k-points, bands at 4 k-points): 6 s on 4 vCPUs (AMD EPYC).", "Our DFT code, r²SCAN DFPT Γ-point phonons, permittivity and Born charges with their ground state (12 atoms, 75 k-points, further k-points of its own for the field's response): 12 s on 16 vCPUs (AMD EPYC).", "pydefect, finite-size charge corrections, 13 runs: 2 to 5 s each on 4 vCPUs (AMD EPYC), summing to 39 s.", "Its runs, timed or not, include those on the perfect crystal, and the semilocal search for the defect's structures."]}}